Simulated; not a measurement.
{"formula": "Li2AgSn", "space_group": "F-43m", "property": "orbital make-up of the electronic states", "method": {"name": "r²SCAN, with Löwdin's projections of the states", "program": "our DFT code", "known_error": "In our tests on 61 crystals, our DFT code and VASP agreed within 0.05 eV on a centre and 1 point on a share nine times in ten, but another choice of orbitals often changes a share by 10 to 60% of itself, and typically moves a centre by 0.1 eV, or by 0.3 for an early metal's d and 0.7 for a metal's p."}, "notes": ["Our DFT code projects the states on free atoms' orbitals, made orthogonal by Löwdin's method, and our own script averages over energy, so counts and shares are approximate.", "A shell's centre is the mean energy of the middle 80% of its filled states, over all its element's atoms, and its marks are the means around their 10% and 90% points. Its count includes its share of the bonds, so a formally empty shell has one too.", "Energies are from the Fermi level, and states are counted down to −12 eV, or −17 for Sn 5s and Sn 5p. A shell may have gaps between its marks, so its centre is a mean and needn't be a level. Weight in a distant band can pull a mark far out, and the centre too.", "Densities of states are of both spins, and are converged to about 5%, except beside narrow peaks and in dips. Those at the Fermi level are averaged over about 0.1 eV, so beside a steep edge they take in its tail.", "The rest of the states lies in shells that aren't named, such as most elements' outer s, or in no orbital, as between the atoms. Most metals' empty p shells aren't projected on, so their neighbours' counts and shares take in part of that weight.", "These states are calculated without spin–orbit coupling, which would split Sn 5p."], "structure": {"cell": {"a": 6.543}, "sites": [["Li", "4a", 0, 0, 0], ["Li", "4c", 0.25, 0.25, 0.25], ["Ag", "4b", 0.5, 0.5, 0.5], ["Sn", "4d", 0.75, 0.75, 0.75]], "relaxed_in": "r²SCAN", "starting_structure": "a measured one from the Crystallography Open Database"}, "values": {"filled_shells": {"Ag 4d": {"electrons_per_atom": 9.8, "centre_eV": -5.09, "lower_mark_eV": -5.4, "upper_mark_eV": -4.4}, "Sn 5s": {"electrons_per_atom": 1.6, "centre_eV": -7.47, "lower_mark_eV": -8.6, "upper_mark_eV": -2.8}, "Sn 5p": {"electrons_per_atom": 3.7, "centre_eV": -2.21, "lower_mark_eV": -5.1, "upper_mark_eV": -0.4}}, "states_at_the_fermi_level_per_eV_per_atom": 0.26, "mean_states_per_eV_per_atom_in_ranges_from_the_fermi_level": {"−1.5 to 0 eV": 0.33, "−0.3 to 0 eV": 0.28, "0 to 0.3 eV": 0.25, "0 to 1.5 eV": 0.15}, "shares_at_the_fermi_level_percent": {"Sn 5p": 73, "Ag 4d": 7, "Sn 5s": 3, "the rest": 17}, "states_at_the_fermi_level_per_eV_per_atom_of_its_element": {"Ag 4d": 0.071, "Sn 5s": 0.03, "Sn 5p": 0.75}}, "ground_state": {"method": "r²SCAN", "program": "our DFT code", "energy_above_hull_meV_per_atom": 0, "magnetic_order": "none"}, "notes_on_the_results": {"notes": ["Within 1.5 eV of the Fermi level the density of states, per eV and atom and averaged over about 0.1 eV, is highest (0.40) at the lower end of that range. Within 1.5 eV of the Fermi level it is lowest (0.058) at the upper end of that range."]}, "run_times": {"this_property": ["Our DFT code, r²SCAN single point with density of states (4 atoms, 10×10×10 k-mesh, 17×17×17 k-mesh for the density of states): 12 s on 4 vCPUs (AMD EPYC)."]}}